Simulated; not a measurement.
{"formula": "PdIn6Ga2O8", "space_group": "Fm-3m", "property": "spin–orbit splittings at the band edges", "method": {"name": "r²SCAN with spin–orbit coupling", "program": "dft", "known_error": "In our tests on 11 semiconductors with no atom heavier than tellurium, r²SCAN's split-off energies were typically 5% under the measured ones (in Carrier and Wei, arXiv:cond-mat/0403409), while its gaps are usually too narrow, and its spin splittings have had only one test against measurement (Sakano et al., arXiv:1205.3005)."}, "notes": ["The bands, and so the gap, were made self-consistent with spin–orbit coupling, with no atom moved.", "The crystal has an inversion, which with time reversal keeps every level twofold, so no band's spins are split.", "Coordinates of k are in the reciprocal axes of the conventional cell.", "The remaining notes are on the crystal's structure and ground state.", "The gap of an oxide of Zn, Cd, In or tetravalent Sn in r²SCAN is often half the real one."], "structure": {"cell": {"a": 10.011}, "sites": [["Pd", "4a", 0, 0, 0], ["In", "24e", 0.2525, 0, 0], ["Ga", "8c", 0.25, 0.25, 0.25], ["O", "32f", 0.3587, 0.3587, 0.3587]], "relaxed_in": "r²SCAN", "starting_structure": "a guess, made by putting other elements into another crystal's structure, and relaxing or resizing it with learned potentials"}, "values": {"r²SCAN_gap_without_the_coupling_eV": 1.3, "r²SCAN_gap_with_the_coupling_eV": 1.27, "valence_top_at": "near k = (0.46, 0.46, 0.46)", "conduction_bottom_at": "Γ", "valence_spin_splitting_meV": 0, "valence_spin_splitting_coefficient_α_eV_Å": 0, "conduction_spin_splitting_meV": 0, "conduction_spin_splitting_coefficient_α_eV_Å": 0}, "ground_state": {"method": "r²SCAN", "program": "dft", "energy_above_hull_meV_per_atom": 0, "magnetic_order": "none"}, "notes_on_the_results": {"notes": ["Without the coupling, neither edge is a threefold level that lies clear of the other bands, so no split-off energy is given."]}, "run_times": {"this_property": ["r²SCAN+SOC single point with band energies (17 atoms, 4×4×4 k-mesh, with a search for the band edges over many further k-points): 13 s on 16 vCPUs (AMD EPYC)."]}}